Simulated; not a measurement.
{"formula": "C5H12ClN3O2", "space_group": "P2_1", "property": "orbital make-up of the electronic states", "method": {"name": "r²SCAN+rVV10, with Löwdin's projections of the states", "program": "our DFT code", "known_error": "In our tests on 61 crystals, our DFT code and VASP agreed within 0.05 eV on a centre and 1 point on a share nine times in ten, but another choice of orbitals often changes a share by 10 to 60% of itself, and typically moves a centre by 0.1 eV, or by 0.3 for an early metal's d and 0.7 for a metal's p."}, "notes": ["Our DFT code projects the states on free atoms' orbitals, made orthogonal by Löwdin's method, and our own script averages over energy, so counts and shares are approximate.", "A shell's centre is the mean energy of the middle 80% of its filled states, over all its element's atoms, and its marks are the means around their 10% and 90% points. Its count includes its share of the bonds, so a formally empty shell has one too.", "What a shell has below the lowest energy that is counted, as in the 2s bands of N, O and F, is left out, so its count can be short.", "Energies are from the valence-band top, and states are counted down to −12 eV. A shell may have gaps between its marks, so its centre is a mean and needn't be a level. Weight in a distant band can pull a mark far out, and the centre too.", "The shares of the highest filled and the lowest empty state are means over any states that are degenerate with them. Those within 0.3 eV can differ, since a flatter band nearby can outweigh that state.", "The rest of the states lies in shells that aren't named, such as most elements' outer s, or in no orbital, as between the atoms.", "The remaining notes are on the crystal's structure and ground state.", "In a crystal of molecules, the gap in r²SCAN+rVV10 was typically 35 to 45% narrower than by G₀W₀ in our tests."], "structure": {"cell": {"a": 7.664, "b": 4.85, "c": 10.473, "beta": 96.72}, "sites": [["C", "2a", 0.0612, 0, 0.2958], ["C", "2a", 0.0867, 0.3429, 0.6518], ["C", "2a", 0.1008, 0.8785, 0.1681], ["C", "2a", 0.2432, 0.0392, 0.1109], ["C", "2a", 0.2809, 0.931, 0.9815], ["H", "2a", -0.0207, 0.8853, 0.1025], ["H", "2a", 0.0271, 0.218, 0.2857], ["H", "2a", 0.1396, 0.6629, 0.1824], ["H", "2a", 0.18, 1.0104, 0.4863], ["H", "2a", 0.2112, 0.2588, 0.1026], ["H", "2a", 0.2535, 0.6731, 0.6797], ["H", "2a", 0.282, 0.794, 0.3919], ["H", "2a", 0.308, 0.1358, 0.3809], ["H", "2a", 0.343, 0.3739, 0.6226], ["H", "2a", 0.3686, 0.0278, 0.1732], ["H", "2a", 0.3918, 0.0565, 0.8232], ["H", "2a", 0.3468, 0.3209, 0.9286], ["O", "2a", 0.0614, 0.1016, 0.6137], ["O", "2a", 0.2587, 0.6859, 0.9506], ["N", "2a", 0.2177, 0.9817, 0.3949], ["N", "2a", 0.2369, 0.4766, 0.6486], ["N", "2a", 0.3451, 0.1175, 0.9056], ["Cl", "2a", 0.4705, 0.4783, 0.3577]], "relaxed_in": "r²SCAN+rVV10", "starting_structure": "a measured one from the Crystallography Open Database"}, "values": {"filled_shells": {"C 2p": {"electrons_per_atom": 2.5, "centre_eV": -4.97, "lower_mark_eV": -8.8, "upper_mark_eV": -2.4}, "H 1s": {"electrons_per_atom": 0.6, "centre_eV": -6.03, "lower_mark_eV": -9.3, "upper_mark_eV": -2.6}, "O 2p": {"electrons_per_atom": 4.7, "centre_eV": -2.68, "lower_mark_eV": -6.5, "upper_mark_eV": -0.2}, "N 2p": {"electrons_per_atom": 4.0, "centre_eV": -5.9, "lower_mark_eV": -9.1, "upper_mark_eV": -0.8}, "Cl 3p": {"electrons_per_atom": 5.7, "centre_eV": -0.9, "lower_mark_eV": -1.5, "upper_mark_eV": -0.5}}, "shares_within_0.3_eV_of_the_valence_band_top_percent": {"O 2p": 67, "N 2p": 10, "C 2p": 10, "Cl 3p": 9, "H 1s": 2, "the rest": 3}, "shares_within_0.3_eV_of_the_conduction_band_bottom_percent": {"C 2p": 51, "N 2p": 19, "O 2p": 17, "H 1s": 3, "the rest": 10}, "shares_of_the_highest_filled_state_percent": {"O 2p": 69, "C 2p": 12, "Cl 3p": 9, "N 2p": 5, "H 1s": 1, "the rest": 3}, "shares_of_the_lowest_empty_state_percent": {"C 2p": 50, "N 2p": 17, "O 2p": 16, "H 1s": 6, "the rest": 11}}, "ground_state": {"method": "r²SCAN+rVV10", "program": "our DFT code", "energy_above_hull_meV_per_atom": 89, "magnetic_order": "none"}, "notes_on_the_results": {"notes": ["The remaining notes are on the crystal's structure and ground state.", "Its volume ends 5% smaller than in the measured structure from which it began. The calculation leaves out thermal and zero-point expansion."]}, "run_times": {"this_property": ["Our DFT code, r²SCAN+rVV10 single point with density of states (46 atoms, 60 k-points, 576-point k-mesh for the density of states): 2.0 min on 16 vCPUs (AMD EPYC)."]}}